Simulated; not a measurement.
{"formula": "V4AuInC2", "space_group": "P-6m2", "property": "orbital make-up of the electronic states", "method": {"name": "r²SCAN, with Löwdin's projections of the states", "program": "our DFT code", "known_error": "In our tests on 61 crystals, our DFT code and VASP agreed within 0.05 eV on a centre and 1 point on a share nine times in ten, but another choice of orbitals often changes a share by 10 to 60% of itself, and typically moves a centre by 0.1 eV, or by 0.3 for an early metal's d and 0.7 for a metal's p."}, "notes": ["Our DFT code projects the states on free atoms' orbitals, made orthogonal by Löwdin's method, and our own script averages over energy, so counts and shares are approximate.", "A shell's centre is the mean energy of the middle 80% of its filled states, over all its element's atoms, and its marks are the means around their 10% and 90% points. Its count includes its share of the bonds, so a formally empty shell has one too.", "Energies are from the Fermi level, and states are counted down to −12 eV, or −17 for V 3d, In 5s, In 5p and C 2p. A shell may have gaps between its marks, so its centre is a mean and needn't be a level. Weight in a distant band can pull a mark far out, and the centre too.", "Densities of states are of both spins, and are converged to about 5%, except beside narrow peaks and in dips. Those at the Fermi level are averaged over about 0.1 eV, so beside a steep edge they take in its tail.", "The rest of the states lies in shells that aren't named, such as most elements' outer s, or in no orbital, as between the atoms. Most metals' empty p shells aren't projected on, so their neighbours' counts and shares take in part of that weight.", "These states are calculated without spin–orbit coupling, which would split Au 5d and In 5p."], "values": {"filled_shells": {"V 3d": {"electrons_per_atom": 3.9, "centre_eV": -2.52, "lower_mark_eV": -6.4, "upper_mark_eV": -0.4}, "Au 5d": {"electrons_per_atom": 9.6, "centre_eV": -4.98, "lower_mark_eV": -6.3, "upper_mark_eV": -3.1}, "In 5s": {"electrons_per_atom": 1.1, "centre_eV": -6.23, "lower_mark_eV": -9.7, "upper_mark_eV": -2.4}, "In 5p": {"electrons_per_atom": 2.3, "centre_eV": -3.79, "lower_mark_eV": null, "upper_mark_eV": -1.4}, "C 2p": {"electrons_per_atom": 3.3, "centre_eV": -4.6, "lower_mark_eV": -6.2, "upper_mark_eV": -3.5}}, "states_at_the_fermi_level_per_eV_per_atom": 0.57, "mean_states_per_eV_per_atom_in_ranges_from_the_fermi_level": {"−1.5 to 0 eV": 0.6, "−0.3 to 0 eV": 0.58, "0 to 0.3 eV": 0.53, "0 to 1.5 eV": 0.86}, "shares_at_the_fermi_level_percent": {"V 3d": 85, "Au 5d": 4, "In 5p": 2, "C 2p": 2, "the rest": 7}, "states_at_the_fermi_level_per_eV_per_atom_of_its_element": {"V 3d": 0.97, "Au 5d": 0.2, "In 5s": 0.007, "In 5p": 0.095, "C 2p": 0.041}}, "structure": {"cell": {"a": 2.971, "c": 13.369}, "sites": [["V", "2g", 0, 0, 0.3245], ["V", "2h", "1/3", "2/3", 0.166], ["Au", "1a", 0, 0, 0], ["In", "1d", "1/3", "2/3", 0.5], ["C", "2i", "2/3", "1/3", 0.2448]], "relaxed_in": "r²SCAN", "starting_structure": "a calculated one from the Open Quantum Materials Database"}, "ground_state": {"method": "r²SCAN", "program": "our DFT code", "energy_above_hull_meV_per_atom": 57, "magnetic_order": "none"}, "notes_on_the_results": {"notes": ["Part of In 5p lies far down, among the s bands, which pull its lower mark down to −8.4 eV, so that isn't given as a value.", "Within 1.5 eV of the Fermi level the density of states, per eV and atom and averaged over about 0.1 eV, is highest (1.42) at the upper end of that range. Within 1.5 eV of the Fermi level it is lowest (0.36) at −0.60 eV."]}, "run_times": {"this_property": ["Our DFT code, r²SCAN single point with density of states (8 atoms, 588 k-points, 3,125-point k-mesh for the density of states): 75 s on 4 vCPUs (Intel Xeon)."]}}